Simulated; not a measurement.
{"property": "migration barrier of a dopant or an impurity", "host": "Si", "host_structure": "diamond-cubic", "guest": "Ta", "defect": "interstitial Ta", "charge": 1, "unpaired_electrons": 2, "choice_of_charge": "A rough first look in r²SCAN tried the charges +2, +1 and 0. This one was taken as the lowest of those over part of the gap. It needn't be the stable one at a given Fermi level.", "definition": "The highest point of the lowest path that was found on which the guest can travel without end in at least one direction, counted from the defect's lowest form (a form is a relaxed local minimum), at a fixed charge and spin. As for diffusion in equilibrium, the path needn't pass through that form, though a guest that starts there has to get out of it first. The guest may take a host atom's site while that atom stays beside it (within 3.3 Å for the lowest form, unless the path has a lower one, and about 4.7 Å on the way, or 0.3 Å more in the larger cell). It leaves out the energy to form the defect, and any trapping at others.", "method": "Plane-wave PAW DFT in our DFT code, on the host's r²SCAN lattice, with the supercell fixed and all atoms free. Forms were relaxed from many starts and joined by climbing-image elastic bands, in r²SCAN at 420 eV, in 64 sites with 2×2×2 k-points. The search then went on from its low forms and hops in 216 sites with one mean-value k-point. In all it took 91 relaxations and 38 bands in r²SCAN. r²SCAN's barrier is from single points on the deciding structures, at 520 eV with 2×2×2 k-points. HSE06's adds to each of those the change from r²SCAN to HSE06 in the 64-site cell, where both relaxed the forms and the bands. HSE06 had no search of its own. The number of unpaired electrons was held, and a path on which it changes could be lower. A charged cell has a uniform background, and no correction, which would nearly cancel in a barrier. There is no zero-point, thermal, spin–orbit or added dispersion term.", "known_errors": "Against measured barriers of interstitials, r²SCAN missed 13 in covalent semiconductors, mostly silicon, by 0.11 eV on average (at worst 0.75 too low); 5 of H, Li and He in TiO₂, SnO₂ and In₂O₃ by 0.42 eV on average (at worst 1.15 too low); and 10 loosely measured ones, most in nitrides, by 0.43 eV on average (at worst 1.15 too low). HSE06 did about as well. None was of a halogen or in HfO₂, ZrO₂ or Al₂O₃, and a measured barrier can include trapping or be along a harder direction. The search can miss a lower form or path. A second one, with other random starts and twice the effort, moved 3 of 97 barriers by over 0.1 eV. VASP, on the same structures, came within 0.02 eV of 18 r²SCAN barriers of closed-shell defects in hosts with a gap, on average, and 0.11 at worst.", "migration_barrier_eV": {"r2SCAN": 2.34, "HSE06": 2.32}, "r2SCAN_barrier_is_for_travel": "in all three dimensions", "directions": {"about": "These are r²SCAN's as relaxed, and those by extent count from form A. Directions and planes are in the conventional cell, and stand for their equivalents, which together may span more dimensions than one path does. All but the lowest had a lighter search, and so are upper bounds.", "r2SCAN_barriers_by_extent_of_travel_eV": {"in all three dimensions": 2.41}}, "path": {"about": "Structures and energies here are r²SCAN's as relaxed, before the final single points, and energies count from form A. A letter stands for all of a form's copies by symmetry, and a hop may be taken either way. Up to five of the lowest forms are listed, with those on the path. Other atoms than those named may lie well off their sites.", "forms": {"A": {"r2SCAN_energy_eV": 0.0, "is": "Ta between the sites. Nearest to the guest are 4 Si at 2.44 to 2.49 Å and 6 Si at 2.75 to 2.81 Å."}, "B": {"r2SCAN_energy_eV": 2.67, "is": "Ta on a site of Si, with a displaced Si atom 2.4 Å from it. Nearest to the guest are 5 Si at 2.40 to 2.54 Å."}}, "hops": [{"hop": 1, "between": ["A", "A"], "largest_moves": "Ta by 2.4 Å", "r2SCAN_energies_along_it_eV": [0.03, 0.93, 2.41, 1.7, 0.33, 0.03], "is_the_highest": true, "its_moments_or_occupations_change_on_the_way": true}], "a_sequence_of_hops_that_repeats": [1], "at_the_highest_saddle": "Nearest to the guest are 6 Si at 2.48 to 2.57 Å."}, "other_spins_with_energies_over_this_lowest_form": [{"unpaired_electrons": 0, "is_a_closed_shell": true, "lowest_form_eV": {"r2SCAN": 0.09, "HSE06": 0.1}, "top_of_its_path_eV": {"r2SCAN": 2.5, "HSE06": 2.51}}, {"unpaired_electrons": 4, "lowest_form_eV": {"r2SCAN_in_the_smaller_cell": 0.46}, "top_of_its_path_eV": {"r2SCAN_in_the_smaller_cell": 2.57}}], "r2SCAN_as_relaxed_by_sites_in_the_supercell_eV": {"64": 2.4, "216": 2.41, "64, for the larger cell's form and saddle": 2.4}, "structures": {"about": "The cells are the host's r²SCAN ones. The atoms are those within 4.5 Å of the guest, in Å from it, as r²SCAN relaxed them. The saddle needn't lie beside the lowest form.", "space_group": "Fd-3m (227)", "conventional_cell_ang": [[5.444, 0.0, 0.0], [0.0, 5.444, 0.0], [0.0, 0.0, 5.444]], "supercell_ang": [[0.0, -16.332, 0.0], [-16.332, 0.0, 0.0], [0.0, 0.0, -16.332]], "lowest_form": ["Ta 0.00 0.00 0.00", "Si -1.41 1.41 -1.41", "Si -1.48 -1.42 1.42", "Si 1.42 -1.42 -1.48", "Si 1.42 1.48 1.42", "Si 2.75 0.00 0.00", "Si 0.01 -2.75 0.00", "Si 0.01 0.00 2.75", "Si 0.02 -0.02 -2.81", "Si 0.02 2.81 0.02", "Si -2.81 -0.02 0.01"], "highest_saddle": ["Ta 0.00 0.00 0.00", "Si -0.59 -2.24 0.87", "Si 0.59 2.24 -0.87", "Si -2.24 -0.59 -0.88", "Si 2.24 0.59 0.88", "Si -0.78 0.78 -2.32", "Si 0.79 -0.78 2.32", "Si 2.00 -2.00 -2.01", "Si -2.00 2.00 2.01", "Si 3.45 -0.72 -0.65", "Si -3.45 0.72 0.65", "Si 0.72 -3.45 -0.66", "Si -0.72 3.45 0.66", "Si 0.67 -0.67 -3.46", "Si -0.67 0.67 3.46"]}, "warnings_in_any_run_including_those_set_aside": {"cutoff_below_recommended": "The cutoff of 420 eV is below the recommended 500 eV.", "changed_orbitals": "An atom's p, d or f electrons moved to other orbitals or atoms between two SCF runs.", "neb_electronic_states": "The barrier may be based on energies from two different electronic states.", "barrier_in_doubt": "The path is highest at an end point, so it has no barrier, to the accuracy of force_tolerance.", "lost_moment": "An atom or the cell lost its initial magnetic moment.", "changed_spin": "The magnetic moment of an atom or the cell changed by 0.2 Bohr magnetons between two SCF runs.", "neb_end_point": "The last end point is at least 2.346 eV higher than another geometry on the same side of the energy maximum, so the barrier from this end point is underestimated."}, "run_times": ["a first look at one charge, with several r²SCAN relaxations side by side, in our DFT code (65 atoms): 583 s on 16 vCPUs (AMD EPYC).", "a stretch of the search, which is many r²SCAN relaxations and elastic bands, in our DFT code, 6 runs (65 to 217 atoms): 2,336 to 6,870 s each on 16 vCPUs (AMD EPYC, Intel Xeon).", "r²SCAN single point, in our DFT code, 12 runs (65 atoms): 16 to 119 s each on 16 vCPUs (AMD EPYC, Intel Xeon).", "r²SCAN single point, at the higher cutoff and on the finer mesh, in our DFT code, 4 runs (217 atoms): 154 to 682 s each on 16 vCPUs (AMD EPYC).", "relaxations in r²SCAN and then in HSE06, in our DFT code, 2 runs (65 atoms): 131 to 294 s each on 16 vCPUs (AMD EPYC).", "elastic bands in r²SCAN and then in HSE06, with their ends' relaxations, in our DFT code, 2 runs (65 atoms): 808 to 1,279 s each on 16 vCPUs (AMD EPYC).", "elastic bands in r²SCAN and then in HSE06, with their ends' relaxations, in our DFT code (65 atoms): 897 s on 32 vCPUs (AMD EPYC).", "HSE06 single point, in our DFT code, 2 runs (65 atoms): 115 to 321 s each on 16 vCPUs (AMD EPYC).", "r²SCAN single points that test a closed shell against spin-polarised states, in our DFT code (217 atoms): 445 s on 16 vCPUs (AMD EPYC).", "r²SCAN and HSE06 single points that test a closed shell against spin-polarised states, in our DFT code, 2 runs (65 atoms): 618 to 805 s each on 16 vCPUs (AMD EPYC)."]}